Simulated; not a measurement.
{"formula": "KMn2Cr3Te8", "space_group": "C2/m", "property": "Bader charges", "method": {"name": "r²SCAN+rVV10, with Bader's analysis of the density", "program": "our DFT code", "known_error": "In our tests on over 100 crystals, our DFT code's and VASP's mean charges of an element differed by 0.01 e in the median, and by about 0.3 e at most, in perchlorates, where our DFT code's match a calculation with all the electrons."}, "notes": ["A Bader charge is not an oxidation state: in a salt it's usually smaller, and in an alloy it also counts how the atoms share the space.", "Our own script averages the atoms' charges, and gives any maximum of the density on a bond between two like atoms of a non-metal or metalloid to those atoms.", "Electrons between the atoms, as in an electride, count as an atom's unless the density has a maximum there.", "The values leave out spin–orbit coupling.", "The remaining notes are on the crystal's structure and ground state.", "r²SCAN+rVV10 can give a metal moments that are too large, or that the real one lacks, and can choose the wrong order."], "values": {"mean_charges_e": {"K": 0.83, "Mn": 0.96, "Cr": 0.98, "Te": -0.71}, "mean_basin_volumes_Å3": {"K": 24.0, "Mn": 13.0, "Cr": 12.3, "Te": 36.5}}, "structure": {"cell": {"a": 20.334, "b": 3.982, "c": 9.686, "beta": 105.02}, "sites": [["K", "2a", 0, 0, 0], ["Mn", "4i", 0.2054, 0, 0.8415], ["Cr", "2d", 0, 0.5, 0.5], ["Cr", "4i", 0.1593, 0, 0.4888], ["Te", "4i", 0.0716, 0, 0.6616], ["Te", "4i", 0.2595, 0, 0.3441], ["Te", "4i", 0.3378, 0, 0.0052], ["Te", "4i", 0.4129, 0, 0.6733]], "relaxed_in": "r²SCAN+rVV10", "starting_structure": "a calculated one, made by putting other elements into a structure from the Materials Project or the Crystallography Open Database and relaxing it with the learned potential PET-OMat"}, "ground_state": {"method": "r²SCAN+rVV10", "program": "our DFT code", "energy_above_hull_meV_per_atom": 13, "magnetic_order": "ferromagnetic"}, "run_times": {"this_property": ["Our DFT code, r²SCAN+rVV10 single point with Bader charges (14 atoms, 300 k-points, spin-polarised): 2.9 min on 16 vCPUs (Intel Xeon)."]}}